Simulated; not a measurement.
{"material": "amorphous BeO on monolayer MoS₂", "family": "amorphous insulators on monolayer channels", "design": {"channel": "MoS2", "host": "Be", "guest": null, "share": 0.3, "nitrogen": 0}, "what": "one periodic stack of amorphous BeO and monolayer MoS₂, with two interfaces", "formula": "Be84Mo12H8O88S24", "method": "A stack is periodic, with one perfect trigonal prismatic sheet of 12 formula units between the two faces of a film of the insulator. The film was melted and quenched alone by the learned potential PET-MAD, with every mass set to 25 u, and four hydrogens on each face, which extra anions balance (two H₂O in an oxide). Restraints kept it within 21 Å, the anions apart, and each hydrogen on an anion near its face. That potential, with D3's dispersion, laid the sheet on the film and set the stack's height. Then r²SCAN+rVV10 relaxed its atoms for up to about eight steps at Γ, and r²SCAN at one other k-point lined up the sheet and the film's middle by the potentials at their atoms. The insulator's edges are medians over 6 cells of the glass alone, which PET-MAD quenched and r²SCAN relaxed. They are from PBE0 with 1/ε∞ of exact exchange, in one snapshot of PET-MAD's zero-point and 300 K vibrations. The sheet is cut from the 2H crystal, as r²SCAN+rVV10 relaxes that. Its edges are the free sheet's in HSE06, each moved as spin–orbit coupling moves r²SCAN's. The code is our DFT code, but for the crystal, the spin–orbit shifts and the glass's ε∞, which are VASP's.", "check_against_measurements": {"summary": "This method failed its check, against 20 barriers for holes by photoemission on MoS₂ and WS₂ of one or more layers. A change of insulator was 1.31 eV off (root mean square), where 0.5 was allowed and predicting no change gives 1.28. The values were 1.0 eV off, and the worst, one each of TiO₂ and ZnO, 2.5 eV. Three changes of channel on silica were 0.95 eV off, against 0.57. Six conduction edges by internal photoemission were from 0.4 eV too low to 1.4 eV too high. These figures are from before hydrogen was tethered to the anions in the melt. The channel's gap, which the barrier for electrons subtracts, is unchecked, as are the density, the permittivity and the bonds.", "properties": {}}, "caveats": ["The barriers rest on the dipoles of the film's faces, which the potential and the assumed amount of hydrogen set, and the standard errors leave that out. The potential feels no long-range field, and nothing keeps a film unpolarised. So a stack's barriers are for the film's middle, between faces whose own can differ by 2 eV. An insulator that is grown on a sheet may meet it quite differently, and its screening of the sheet's gap isn't included.", "A stack has a gap if r²SCAN gives it over 0.3 eV at its one k-point. The others are averaged in, and the mean is unsound if they are the majority.", "By our own rule, a cell is partly crystallised if its cations' strongest Bragg peak is over half a perfect crystal's. Glassy ones have 0.15 to 0.4 of it, and some lie between.", "The hybrid's gaps of these glasses can miss those of real films by about 2 eV either way. Silica's is 9.9 eV against a measured 8.9 (Afanas'ev and Stesmans, 2000).", "The quick quench leaves defects in some films, such as molecules of water, or silicon with under four anions."], "this_stack": {"electron_barrier_ev": 4.437, "hole_barrier_ev": 1.81, "r2scan_gap_at_one_k_point_ev": 1.974}, "mean_of_all_stacks": {"electron_barrier_ev": 4.102, "hole_barrier_ev": 2.145, "percent_with_a_gap": 100.0}, "partly_crystallised": false, "strongest_bragg_peak_of_the_cations": 0.173, "closest_pair_across_without_hydrogen": {"atoms": "S–Be", "angstrom": 2.65}, "hydrogens_on_no_anion": 0, "oxygens_with_two_or_more_hydrogens": 0, "quench_ps": 15.3, "structure_from_learned_potential": {"lattice_angstrom": [[11.0, 0.0, 0.0], [-5.5, 9.526, 0.0], [0.0, 0.0, 23.296]], "sites_fractional": [["Mo", 0.1509, 0.6443, 0.0631], ["S", 0.8172, 0.3106, 0.9968], ["S", 0.8164, 0.3109, 0.1294], ["Mo", 0.3185, 0.9797, 0.0632], ["S", 0.9836, 0.6442, 0.9962], ["S", 0.9836, 0.6434, 0.1291], ["Mo", 0.1512, 0.1464, 0.0639], ["S", 0.8168, 0.8117, 0.9966], ["S", 0.817, 0.8101, 0.1297], ["Mo", 0.3176, 0.4784, 0.0638], ["S", 0.9838, 0.1446, 0.997], ["S", 0.9843, 0.1448, 0.1309], ["Mo", 0.4842, 0.8117, 0.0639], ["S", 0.1507, 0.4772, 0.9966], ["S", 0.1504, 0.4786, 0.1302], ["Mo", 0.4843, 0.3128, 0.0639], ["S", 0.1498, 0.9789, 0.9976], ["S", 0.1527, 0.9801, 0.1294], ["Mo", 0.6501, 0.644, 0.0635], ["S", 0.3175, 0.3122, 0.9973], ["S", 0.3179, 0.3127, 0.1308], ["Mo", 0.8171, 0.9782, 0.064], ["S", 0.4837, 0.6452, 0.9972], ["S", 0.4848, 0.6455, 0.1305], ["Mo", 0.6501, 0.1448, 0.0638], ["S", 0.3181, 0.812, 0.9965], ["S", 0.3173, 0.8123, 0.1299], ["Mo", 0.8162, 0.4772, 0.0631], ["S", 0.4851, 0.1472, 0.9971], ["S", 0.484, 0.1459, 0.1306], ["Mo", 0.9838, 0.8112, 0.0634], ["S", 0.65, 0.4778, 0.997], ["S", 0.6512, 0.4788, 0.1304], ["Mo", 0.9839, 0.3108, 0.0636], ["S", 0.6498, 0.9782, 0.9979], ["S", 0.6503, 0.9783, 0.1309], ["Be", 0.67, 0.0995, 0.4812], ["Be", 0.2155, 0.0096, 0.6459], ["O", 0.9189, 0.6825, 0.5483], ["O", 0.4777, 0.0018, 0.3057], ["Be", 0.5689, 0.2735, 0.8683], ["Be", 0.5328, 0.1667, 0.523], ["Be", 0.8553, 0.2482, 0.5467], ["O", 0.069, 0.9783, 0.684], ["O", 0.4964, 0.1686, 0.5882], ["Be", 0.7517, 0.9791, 0.8036], ["O", 0.4363, 0.2934, 0.8662], ["Be", 0.3621, 0.3198, 0.3864], ["O", 0.6216, 0.0447, 0.6596], ["Be", 0.3635, 0.6075, 0.7951], ["O", 0.5348, 0.1622, 0.7413], ["Be", 0.8296, 0.7952, 0.4553], ["O", 0.9786, 0.4702, 0.6659], ["Be", 0.0682, 0.772, 0.5732], ["Be", 0.9876, 0.3979, 0.6101], ["Be", 0.9177, 0.2492, 0.7797], ["Be", 0.1286, 0.8378, 0.2656], ["O", 0.8874, 0.7022, 0.4317], ["O", 0.2416, 0.0336, 0.8755], ["O", 0.1871, 0.4771, 0.3711], ["O", 0.8488, 0.0226, 0.6763], ["Be", 0.2773, 0.4987, 0.6065], ["Be", 0.1876, 0.6257, 0.3753], ["O", 0.6083, 0.3621, 0.29], ["O", 0.5614, 0.4272, 0.7774], ["O", 0.3637, 0.3922, 0.324], ["O", 0.4261, 0.8911, 0.5973], ["O", 0.5352, 0.3788, 0.3861], ["Be", 0.9033, 0.5978, 0.7573], ["O", 0.7358, 0.8342, 0.79], ["O", 0.2023, 0.1329, 0.5012], ["Be", 0.6957, 0.5263, 0.8355], ["O", 0.9772, 0.2319, 0.5151], ["O", 0.5434, 0.9076, 0.3982], ["Be", 0.5367, 0.7088, 0.5776], ["O", 0.9831, 0.6976, 0.7049], ["O", 0.3779, 0.6022, 0.5599], ["Be", 0.0599, 0.451, 0.4202], ["Be", 0.9671, 0.8179, 0.6784], ["Be", 0.7974, 0.1275, 0.6606], ["O", 0.8814, 0.2237, 0.6096], ["O", 0.1294, 0.6964, 0.2543], ["Be", 0.7129, 0.1322, 0.8522], ["O", 0.8537, 0.8073, 0.6319], ["Be", 0.4111, 0.244, 0.5996], ["O", 0.0227, 0.8645, 0.2351], ["Be", 0.6817, 0.7066, 0.6447], ["O", 0.9653, 0.5278, 0.7993], ["O", 0.1061, 0.2341, 0.6969], ["Be", 0.567, 0.8977, 0.6238], ["O", 0.7941, 0.9815, 0.3534], ["Be", 0.8439, 0.4042, 0.8356], ["O", 0.5679, 0.5324, 0.4776], ["Be", 0.283, 0.8421, 0.625], ["O", 0.0523, 0.0561, 0.3148], ["Be", 0.4668, 0.4343, 0.831], ["Be", 0.8459, 0.3809, 0.7011], ["O", 0.2932, 0.5139, 0.6742], ["O", 0.7575, 0.0199, 0.8727], ["Be", 0.9102, 0.5887, 0.397], ["O", 0.8108, 0.644, 0.794], ["O", 0.609, 0.865, 0.5494], ["O", 0.9206, 0.1021, 0.7833], ["Be", 0.3731, 0.1182, 0.4273], ["O", 0.8506, 0.8627, 0.5168], ["Be", 0.5377, 0.5088, 0.5423], ["Be", 0.4863, 0.0487, 0.6268], ["O", 0.8067, 0.4513, 0.3602], ["O", 0.6408, 0.6392, 0.5801], ["O", 0.0194, 0.1284, 0.4186], ["Be", 0.8236, 0.7504, 0.5654], ["O", 0.5963, 0.571, 0.8652], ["Be", 0.6854, 0.5449, 0.7399], ["Be", 0.8664, 0.7482, 0.247], ["Be", 0.4688, 0.8806, 0.5331], ["Be", 0.636, 0.3302, 0.3564], ["O", 0.474, 0.6956, 0.7516], ["O", 0.3775, 0.9881, 0.4043], ["O", 0.1515, 0.9332, 0.5827], ["O", 0.1412, 0.7118, 0.614], ["O", 0.8091, 0.8461, 0.2642], ["O", 0.1279, 0.3906, 0.5882], ["Be", 0.5463, 0.0435, 0.3679], ["Be", 0.8081, 0.3148, 0.3863], ["Be", 0.9715, 0.9524, 0.2678], ["Be", 0.1228, 0.0441, 0.5523], ["O", 0.7639, 0.0406, 0.4638], ["Be", 0.9258, 0.1756, 0.4521], ["Be", 0.7204, 0.8657, 0.3087], ["O", 0.2456, 0.6463, 0.8032], ["O", 0.1787, 0.4959, 0.4763], ["O", 0.8486, 0.6083, 0.2612], ["O", 0.4214, 0.361, 0.5595], ["Be", 0.3288, 0.9161, 0.3414], ["O", 0.3608, 0.9352, 0.7867], ["O", 0.4261, 0.6255, 0.4129], ["Be", 0.1704, 0.3884, 0.7091], ["Be", 0.8597, 0.6187, 0.4893], ["Be", 0.0359, 0.6277, 0.6611], ["Be", 0.5153, 0.0429, 0.8066], ["O", 0.7185, 0.2301, 0.5185], ["O", 0.2104, 0.9349, 0.3145], ["Be", 0.2748, 0.4626, 0.3215], ["Be", 0.4281, 0.9076, 0.4465], ["Be", 0.2453, 0.6775, 0.2804], ["Be", 0.1942, 0.3448, 0.8134], ["O", 0.3267, 0.9654, 0.671], ["O", 0.8956, 0.4206, 0.2583], ["O", 0.0449, 0.0966, 0.5963], ["Be", 0.3494, 0.2777, 0.5012], ["Be", 0.4342, 0.6475, 0.6898], ["O", 0.6418, 0.0263, 0.7835], ["Be", 0.0156, 0.0736, 0.8247], ["O", 0.3425, 0.4654, 0.8174], ["O", 0.2983, 0.3471, 0.4425], ["O", 0.3548, 0.7782, 0.4885], ["O", 0.691, 0.7946, 0.4375], ["O", 0.7504, 0.4383, 0.7231], ["O", 0.0938, 0.3813, 0.7738], ["Be", 0.1807, 0.0481, 0.3386], ["O", 0.2702, 0.1469, 0.389], ["O", 0.5595, 0.76, 0.3152], ["Be", 0.2562, 0.7899, 0.8092], ["Be", 0.5909, 0.4092, 0.4535], ["Be", 0.1487, 0.1544, 0.655], ["Be", 0.0746, 0.4005, 0.5236], ["Be", 0.699, 0.9341, 0.409], ["Be", 0.7737, 0.4562, 0.2884], ["Be", 0.9725, 0.5831, 0.2468], ["O", 0.9843, 0.9196, 0.8338], ["Be", 0.305, 0.6302, 0.5067], ["O", 0.128, 0.7782, 0.8447], ["O", 0.2934, 0.1754, 0.6431], ["Be", 0.6535, 0.1118, 0.727], ["O", 0.7544, 0.4623, 0.4765], ["Be", 0.9661, 0.1063, 0.7191], ["Be", 0.2823, 0.1879, 0.8632], ["O", 0.6593, 0.6444, 0.7051], ["Be", 0.0186, 0.2175, 0.5792], ["Be", 0.5598, 0.6443, 0.4413], ["O", 0.6524, 0.2009, 0.3802], ["O", 0.8182, 0.2335, 0.7196], ["Be", 0.9549, 0.0633, 0.3615], ["Be", 0.1008, 0.5215, 0.7921], ["Be", 0.6003, 0.3234, 0.7486], ["Be", 0.1691, 0.1772, 0.441], ["O", 0.3057, 0.7475, 0.341], ["Be", 0.7319, 0.8999, 0.5034], ["Be", 0.9308, 0.9737, 0.6381], ["Be", 0.4598, 0.7545, 0.3689], ["O", 0.0528, 0.5915, 0.4038], ["O", 0.2819, 0.559, 0.2672], ["Be", 0.8105, 0.3896, 0.5115], ["O", 0.9208, 0.3091, 0.4209], ["Be", 0.108, 0.9049, 0.8524], ["O", 0.5145, 0.0211, 0.4963], ["O", 0.9464, 0.4292, 0.5456], ["O", 0.5672, 0.1316, 0.863], ["O", 0.1579, 0.2026, 0.8402], ["O", 0.5484, 0.7533, 0.6455], ["Be", 0.5092, 0.4015, 0.3198], ["Be", 0.8451, 0.7987, 0.8081], ["O", 0.8484, 0.2704, 0.8344], ["Be", 0.2851, 0.4816, 0.4286], ["Be", 0.389, 0.0189, 0.7309], ["O", 0.7182, 0.4093, 0.8609], ["O", 0.4705, 0.2343, 0.4755], ["Be", 0.6266, 0.7329, 0.749], ["H", 0.4901, 0.0803, 0.2832], ["H", 0.8686, 0.3547, 0.2273], ["H", 0.2619, 0.5179, 0.2295], ["H", 0.5152, 0.6936, 0.2848], ["H", 0.3228, 0.0237, 0.8821], ["H", 0.5852, 0.5615, 0.9061], ["H", 0.6962, 0.9417, 0.8962], ["H", 0.049, 0.6829, 0.8398]]}, "structure_after_r2scan": {"lattice_angstrom": [[11.0, 0.0, 0.0], [-5.5, 9.526, 0.0], [0.0, 0.0, 23.296]], "sites_fractional": [["Mo", 0.144, 0.5603, 0.064], ["S", 0.8105, 0.2273, 0.9969], ["S", 0.8095, 0.2261, 0.1314], ["Mo", 0.3114, 0.8932, 0.063], ["S", 0.9768, 0.5594, 0.9968], ["S", 0.977, 0.5608, 0.1306], ["Mo", 0.1434, 0.0597, 0.0642], ["S", 0.8099, 0.7263, 0.997], ["S", 0.8109, 0.7275, 0.1306], ["Mo", 0.3098, 0.393, 0.0651], ["S", 0.9771, 0.0604, 0.9968], ["S", 0.9768, 0.0599, 0.1314], ["Mo", 0.4771, 0.7263, 0.0643], ["S", 0.1438, 0.3931, 0.9974], ["S", 0.1427, 0.3936, 0.1316], ["Mo", 0.4766, 0.2266, 0.0647], ["S", 0.143, 0.8929, 0.9967], ["S", 0.1472, 0.8935, 0.1295], ["Mo", 0.6434, 0.5592, 0.0646], ["S", 0.3097, 0.2274, 0.9981], ["S", 0.3095, 0.2256, 0.1321], ["Mo", 0.8106, 0.8939, 0.064], ["S", 0.476, 0.5586, 0.998], ["S", 0.4772, 0.5602, 0.1321], ["Mo", 0.6438, 0.0605, 0.0639], ["S", 0.3108, 0.7255, 0.9965], ["S", 0.3112, 0.7276, 0.1309], ["Mo", 0.8098, 0.3929, 0.0644], ["S", 0.4775, 0.0613, 0.9969], ["S", 0.4766, 0.0591, 0.1311], ["Mo", 0.9777, 0.7271, 0.0638], ["S", 0.6427, 0.3925, 0.9977], ["S", 0.6438, 0.3929, 0.132], ["Mo", 0.9764, 0.2265, 0.0642], ["S", 0.643, 0.8925, 0.9975], ["S", 0.6439, 0.8939, 0.1312], ["Be", 0.6703, 0.1139, 0.4817], ["Be", 0.2162, 0.0271, 0.6459], ["O", 0.9199, 0.6992, 0.5469], ["O", 0.4783, 0.0172, 0.3043], ["Be", 0.5735, 0.2976, 0.8685], ["Be", 0.5322, 0.1828, 0.5224], ["Be", 0.8567, 0.2657, 0.5465], ["O", 0.0696, 0.9977, 0.6845], ["O", 0.4973, 0.1855, 0.588], ["Be", 0.7537, 0.999, 0.8044], ["O", 0.4395, 0.3159, 0.8675], ["Be", 0.3614, 0.334, 0.3852], ["O", 0.6224, 0.0624, 0.6599], ["Be", 0.3668, 0.6274, 0.7956], ["O", 0.5312, 0.176, 0.7423], ["Be", 0.8294, 0.8112, 0.4542], ["O", 0.9787, 0.4881, 0.6661], ["Be", 0.0693, 0.7887, 0.5722], ["Be", 0.989, 0.4166, 0.6101], ["Be", 0.9197, 0.2685, 0.7798], ["Be", 0.1282, 0.8508, 0.2638], ["O", 0.8868, 0.7179, 0.4304], ["O", 0.2436, 0.0554, 0.88], ["O", 0.1858, 0.4917, 0.3696], ["O", 0.851, 0.0411, 0.6768], ["Be", 0.279, 0.5171, 0.6062], ["Be", 0.1878, 0.6417, 0.3741], ["O", 0.6071, 0.3747, 0.2883], ["O", 0.5674, 0.4473, 0.778], ["O", 0.3619, 0.4048, 0.3221], ["O", 0.427, 0.9089, 0.5972], ["O", 0.5352, 0.3946, 0.3848], ["Be", 0.9294, 0.6433, 0.7632], ["O", 0.7385, 0.8545, 0.7905], ["O", 0.2025, 0.1489, 0.5006], ["Be", 0.6995, 0.5468, 0.8338], ["O", 0.9782, 0.2484, 0.5145], ["O", 0.5437, 0.9234, 0.397], ["Be", 0.5385, 0.7264, 0.5773], ["O", 0.9912, 0.7211, 0.7058], ["O", 0.3799, 0.6192, 0.5593], ["Be", 0.0597, 0.4673, 0.4194], ["Be", 0.9695, 0.8375, 0.6782], ["Be", 0.7996, 0.1459, 0.6608], ["O", 0.8831, 0.2416, 0.6096], ["O", 0.1302, 0.7097, 0.2518], ["Be", 0.7142, 0.1529, 0.8522], ["O", 0.8566, 0.8259, 0.6312], ["Be", 0.4127, 0.2617, 0.5997], ["O", 0.0221, 0.8776, 0.2331], ["Be", 0.685, 0.7245, 0.6444], ["O", 0.9693, 0.5481, 0.7988], ["O", 0.1087, 0.2527, 0.6975], ["Be", 0.5675, 0.9153, 0.6242], ["O", 0.7937, 0.9963, 0.3513], ["Be", 0.8475, 0.4252, 0.8351], ["O", 0.569, 0.5485, 0.4769], ["Be", 0.2831, 0.8588, 0.6248], ["O", 0.0501, 0.066, 0.314], ["Be", 0.4703, 0.4551, 0.8306], ["Be", 0.8425, 0.3981, 0.6999], ["O", 0.2951, 0.5325, 0.674], ["O", 0.7585, 0.0408, 0.8745], ["Be", 0.91, 0.6046, 0.3957], ["O", 0.8189, 0.6673, 0.7945], ["O", 0.6097, 0.8823, 0.5487], ["O", 0.9234, 0.1214, 0.7842], ["Be", 0.3725, 0.1324, 0.4264], ["O", 0.8511, 0.8797, 0.5156], ["Be", 0.5382, 0.5259, 0.5418], ["Be", 0.4882, 0.0666, 0.6267], ["O", 0.8068, 0.4671, 0.3583], ["O", 0.6425, 0.6568, 0.5797], ["O", 0.0191, 0.1441, 0.4173], ["Be", 0.8258, 0.7687, 0.5644], ["O", 0.6015, 0.594, 0.8639], ["Be", 0.6897, 0.5582, 0.7364], ["Be", 0.8652, 0.7575, 0.2422], ["Be", 0.4686, 0.8967, 0.5326], ["Be", 0.6355, 0.3463, 0.3549], ["O", 0.4769, 0.7135, 0.7516], ["O", 0.3763, 0.0023, 0.4033], ["O", 0.1517, 0.9499, 0.5827], ["O", 0.1414, 0.728, 0.6135], ["O", 0.806, 0.8525, 0.2631], ["O", 0.1296, 0.4091, 0.5878], ["Be", 0.547, 0.0594, 0.3666], ["Be", 0.8054, 0.3318, 0.3877], ["Be", 0.968, 0.96, 0.2677], ["Be", 0.1227, 0.0604, 0.5518], ["O", 0.7642, 0.0564, 0.4626], ["Be", 0.9263, 0.1915, 0.4512], ["Be", 0.7199, 0.8777, 0.3075], ["O", 0.249, 0.6658, 0.8052], ["O", 0.1793, 0.5123, 0.4753], ["O", 0.8484, 0.6157, 0.2545], ["O", 0.4225, 0.3772, 0.5589], ["Be", 0.3284, 0.9311, 0.34], ["O", 0.3603, 0.9535, 0.7885], ["O", 0.4256, 0.6403, 0.4118], ["Be", 0.1724, 0.4076, 0.709], ["Be", 0.8605, 0.6346, 0.488], ["Be", 0.0375, 0.6456, 0.6614], ["Be", 0.5162, 0.0661, 0.8065], ["O", 0.7192, 0.2458, 0.5183], ["O", 0.2097, 0.9483, 0.3128], ["Be", 0.2735, 0.4756, 0.3204], ["Be", 0.4277, 0.9233, 0.4457], ["Be", 0.2473, 0.693, 0.2787], ["Be", 0.1967, 0.3644, 0.8138], ["O", 0.3251, 0.9804, 0.6715], ["O", 0.8935, 0.429, 0.2545], ["O", 0.0466, 0.1146, 0.5961], ["Be", 0.35, 0.2929, 0.5008], ["Be", 0.436, 0.6662, 0.6898], ["O", 0.6438, 0.047, 0.7847], ["Be", 0.0184, 0.0939, 0.8261], ["O", 0.3453, 0.4848, 0.8174], ["O", 0.2978, 0.3622, 0.4411], ["O", 0.3543, 0.7942, 0.488], ["O", 0.6907, 0.8098, 0.4359], ["O", 0.7357, 0.4445, 0.7155], ["O", 0.0968, 0.4013, 0.774], ["Be", 0.1807, 0.0619, 0.3372], ["O", 0.2706, 0.1614, 0.3875], ["O", 0.5585, 0.7745, 0.3138], ["Be", 0.2584, 0.8087, 0.8117], ["Be", 0.5909, 0.425, 0.4523], ["Be", 0.1511, 0.1737, 0.6551], ["Be", 0.0758, 0.4176, 0.5229], ["Be", 0.6996, 0.9497, 0.4075], ["Be", 0.7726, 0.4685, 0.286], ["Be", 0.9747, 0.5917, 0.2448], ["O", 0.9875, 0.94, 0.8359], ["Be", 0.3064, 0.6464, 0.5058], ["O", 0.1324, 0.7995, 0.8483], ["O", 0.2951, 0.1931, 0.6433], ["Be", 0.6546, 0.1299, 0.7275], ["O", 0.756, 0.4774, 0.4746], ["Be", 0.9689, 0.1232, 0.7198], ["Be", 0.285, 0.2097, 0.8658], ["O", 0.6644, 0.6635, 0.7052], ["Be", 0.02, 0.2348, 0.5789], ["Be", 0.56, 0.6595, 0.44], ["O", 0.6517, 0.217, 0.379], ["O", 0.8191, 0.252, 0.72], ["Be", 0.9544, 0.076, 0.3605], ["Be", 0.1044, 0.5411, 0.7928], ["Be", 0.5941, 0.338, 0.7452], ["Be", 0.1683, 0.1921, 0.4403], ["O", 0.3053, 0.7623, 0.3393], ["Be", 0.7322, 0.9166, 0.5028], ["Be", 0.9331, 0.9926, 0.6382], ["Be", 0.4607, 0.7696, 0.3681], ["O", 0.0528, 0.6077, 0.4026], ["O", 0.2779, 0.5698, 0.2661], ["Be", 0.8101, 0.4059, 0.5117], ["O", 0.9207, 0.3255, 0.4198], ["Be", 0.1117, 0.9267, 0.8556], ["O", 0.5145, 0.0373, 0.4956], ["O", 0.9466, 0.4459, 0.545], ["O", 0.5698, 0.1547, 0.8633], ["O", 0.1604, 0.2234, 0.8419], ["O", 0.5507, 0.7715, 0.6455], ["Be", 0.5066, 0.4127, 0.318], ["Be", 0.8479, 0.82, 0.8096], ["O", 0.8512, 0.2909, 0.8347], ["Be", 0.285, 0.4965, 0.4274], ["Be", 0.3853, 0.0332, 0.7316], ["O", 0.7239, 0.4327, 0.8612], ["O", 0.4703, 0.2496, 0.4746], ["Be", 0.6302, 0.7507, 0.7494], ["H", 0.4915, 0.0969, 0.2823], ["H", 0.9271, 0.3751, 0.2742], ["H", 0.2678, 0.5318, 0.228], ["H", 0.5175, 0.7001, 0.2861], ["H", 0.3261, 0.0464, 0.8845], ["H", 0.5887, 0.5851, 0.9047], ["H", 0.6934, 0.961, 0.8967], ["H", 0.0552, 0.7037, 0.8496]]}, "definitions": "The barrier for holes is the channel's valence edge less the insulator's, and that for electrons is the insulator's conduction edge less the channel's. By our own rule, the glass's valence edge passes over one filled level for every 20 anions, which in oxides usually puts it 0.2 to 0.7 eV under the highest, and with nitrogen can put it further. Its conduction edge passes over up to as many empty levels that are spread over fewer than ten atoms.", "run_times": ["r²SCAN and HSE06 on the channel in our DFT code, 2 runs (3 to 12 atoms): 8 to 30 s each on 16 vCPUs (AMD EPYC, Intel Xeon).", "melt, quench and vibrations of the glass with PET-MAD, 6 runs (152 atoms): 3,662 to 5,825 s each on 4 vCPUs (AMD EPYC).", "r²SCAN relaxation of the glass in our DFT code, 6 runs (152 atoms): 61 to 230 s each on 16 vCPUs (AMD EPYC, Intel Xeon).", "levels of the glass in our DFT code, once with HSE06 and twice with dielectric-dependent PBE0, 6 runs (152 atoms): 126 to 235 s each on 16 vCPUs (AMD EPYC, Intel Xeon).", "melt and quench of the film with PET-MAD, 16 runs (180 atoms): 1,250 to 4,261 s each on 4 vCPUs (AMD EPYC, Intel Xeon).", "relaxation of the sheet on the film with PET-MAD and D3, 16 runs (216 atoms): 590 to 1,308 s each on 4 vCPUs (AMD EPYC, Intel Xeon).", "r²SCAN+rVV10 relaxation of the stack in our DFT code, 16 runs (216 atoms): 37 to 129 s each on 16 vCPUs (AMD EPYC, Intel Xeon)."]}